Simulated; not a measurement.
{"material": "amorphous In₀.₈Nb₀.₂O₁.₇ on Si", "family": "amorphous insulators on silicon, germanium and other cubic channels", "design": {"channel": "Si", "host": "In", "guest": "Nb", "share": 0.2, "nitrogen": 0}, "what": "one periodic stack of amorphous In₀.₈Nb₀.₂O₁.₇ and Si(001), with two interfaces", "formula": "In37Nb9O94Si88", "method": "A stack is periodic, with two abrupt interfaces on Si(001), and has no native oxide, interlayer, hydrogen or fixed charge. The insulator has just enough extra anions to take the electrons of the faces' cut bonds. The insulator was melted and quenched between the faces by the learned potential PET-MAD, with every mass set to 25 u, under restraints that keep the channel whole, its back bonds free of anions, the anions apart and the film unpolarised. Then r²SCAN relaxed it for up to about eight steps at one k-point, with the channel's inner planes held, and lined up the two sides by the potentials at their atoms. The insulator's edges are medians over 6 cells of the glass alone, which PET-MAD quenched and r²SCAN relaxed. They are from PBE0 with 1/ε∞ of exact exchange, in one snapshot of PET-MAD's zero-point and 300 K vibrations. The channel's edges are HSE06's at r²SCAN's lattice, with the valence edge raised as spin–orbit coupling raises r²SCAN's. The code is our DFT code, but for the channel's lattice and spin–orbit shift and the glass's ε∞, which are VASP's.", "check_against_measurements": {"summary": "This method failed its check, against internal photoemission from one group on 12 channels and photoemission from seven groups on silicon. Between channels, a change in the insulator's conduction edge over the channel's valence edge was 0.68 eV off (root mean square), where 0.5 was allowed and predicting no change gives 0.70. A change of insulator was 0.69 eV off for electrons, against 0.64, and 0.87 for holes, against 0.92. Without silica, both were about twice as far off as predicting no change. Against internal photoemission, the conduction edges of insulators other than silica lay 0.5 eV too low on silicon, on average, and 0.5 eV too high on germanium. Barriers for holes were 0.7 eV too high on average, and Al₂O₃'s and HfO₂'s on silicon 0.9 to 2.3 eV too high. Nine of the alloy channels weren't compared, SiGe among them. The channel's gap, which the barrier for electrons subtracts, is unchecked, as are the density, the permittivity and the bonds.", "properties": {}}, "caveats": ["The potential feels no long-range field, and it sets where the ions near the interface end up, and so the interface's dipole. Melting eight pairs again in r²SCAN moved their mean barriers by up to 0.7 eV, and the standard errors leave that out.", "A stack has a gap if r²SCAN gives it over 0.3 eV at its one k-point. The others are averaged in, and the mean is unsound if they are the majority.", "By our own rule, a cell is partly crystallised if its cations' strongest Bragg peak is over half a perfect crystal's. Glassy ones have 0.15 to 0.4 of it, and some lie between.", "The hybrid's gaps of these glasses can miss those of real films by about 2 eV either way. Silica's is 9.9 eV against a measured 8.9 (Afanas'ev and Stesmans, 2000)."], "this_stack": {"electron_barrier_ev": -0.544, "hole_barrier_ev": 2.928, "r2scan_gap_at_one_k_point_ev": 0.307}, "mean_of_all_stacks": {"electron_barrier_ev": null, "hole_barrier_ev": null, "percent_with_a_gap": 20.0}, "partly_crystallised": false, "strongest_bragg_peak_of_the_cations": 0.193, "mean_atom_of_the_channel_faces": {"bonds_to_insulator_anions": 2.0, "bonds_to_insulator_cations": 0.0, "bonds_along_the_face": 0.0, "share_with_under_four_bonds": 0.0}, "largest_force_left_ev_angstrom": 0.107, "quench_ps": 13.8, "structure_from_learned_potential": {"lattice_angstrom": [[10.88, 0.0, 0.0], [0.0, 10.88, 0.0], [0.0, 0.0, 32.88]], "sites_fractional": [["Si", 0.9819, 0.9833, 0.421], ["Si", 0.2741, 0.2743, 0.4137], ["Si", 0.9726, 0.4925, 0.4188], ["Si", 0.2605, 0.784, 0.4191], ["Si", 0.4831, 0.9766, 0.4131], ["Si", 0.7631, 0.283, 0.4164], ["Si", 0.4767, 0.4853, 0.4119], ["Si", 0.7794, 0.7651, 0.4197], ["Si", 0.1217, 0.3818, 0.3762], ["Si", 0.3786, 0.1271, 0.3728], ["Si", 0.1214, 0.8831, 0.3746], ["Si", 0.3643, 0.6324, 0.3755], ["Si", 0.623, 0.38, 0.3711], ["Si", 0.8731, 0.1283, 0.3784], ["Si", 0.6289, 0.866, 0.3751], ["Si", 0.8763, 0.6289, 0.3727], ["Si", 0.9998, 0.2503, 0.334], ["Si", 0.2494, 0.0031, 0.3319], ["Si", 0.003, 0.7526, 0.3319], ["Si", 0.2464, 0.5028, 0.3326], ["Si", 0.5023, 0.2497, 0.3306], ["Si", 0.75, 0.0008, 0.3339], ["Si", 0.4994, 0.7474, 0.3326], ["Si", 0.7511, 0.5044, 0.331], ["Si", 0.125, 0.125, 0.2895], ["Si", 0.375, 0.375, 0.2895], ["Si", 0.125, 0.625, 0.2895], ["Si", 0.375, 0.875, 0.2895], ["Si", 0.625, 0.125, 0.2895], ["Si", 0.875, 0.375, 0.2895], ["Si", 0.625, 0.625, 0.2895], ["Si", 0.875, 0.875, 0.2895], ["Si", 0.0, 0.0, 0.2482], ["Si", 0.25, 0.25, 0.2482], ["Si", 0.0, 0.5, 0.2482], ["Si", 0.25, 0.75, 0.2482], ["Si", 0.5, 0.0, 0.2482], ["Si", 0.75, 0.25, 0.2482], ["Si", 0.5, 0.5, 0.2482], ["Si", 0.75, 0.75, 0.2482], ["Si", 0.125, 0.375, 0.2068], ["Si", 0.375, 0.125, 0.2068], ["Si", 0.125, 0.875, 0.2068], ["Si", 0.375, 0.625, 0.2068], ["Si", 0.625, 0.375, 0.2068], ["Si", 0.875, 0.125, 0.2068], ["Si", 0.625, 0.875, 0.2068], ["Si", 0.875, 0.625, 0.2068], ["Si", 0.0, 0.25, 0.1654], ["Si", 0.25, 0.0, 0.1654], ["Si", 0.0, 0.75, 0.1654], ["Si", 0.25, 0.5, 0.1654], ["Si", 0.5, 0.25, 0.1654], ["Si", 0.75, 0.0, 0.1654], ["Si", 0.5, 0.75, 0.1654], ["Si", 0.75, 0.5, 0.1654], ["Si", 0.125, 0.125, 0.1241], ["Si", 0.375, 0.375, 0.1241], ["Si", 0.125, 0.625, 0.1241], ["Si", 0.375, 0.875, 0.1241], ["Si", 0.625, 0.125, 0.1241], ["Si", 0.875, 0.375, 0.1241], ["Si", 0.625, 0.625, 0.1241], ["Si", 0.875, 0.875, 0.1241], ["Si", 0.0004, 0.9961, 0.0816], ["Si", 0.2512, 0.2546, 0.0805], ["Si", 0.9972, 0.5025, 0.0817], ["Si", 0.2558, 0.7475, 0.0827], ["Si", 0.4942, 0.0052, 0.0823], ["Si", 0.7484, 0.2504, 0.0811], ["Si", 0.4982, 0.4964, 0.081], ["Si", 0.7512, 0.7536, 0.0828], ["Si", 0.121, 0.3795, 0.0392], ["Si", 0.3826, 0.135, 0.0371], ["Si", 0.1372, 0.8745, 0.0414], ["Si", 0.3727, 0.6206, 0.0391], ["Si", 0.6246, 0.3751, 0.0374], ["Si", 0.8682, 0.117, 0.0403], ["Si", 0.616, 0.8739, 0.0438], ["Si", 0.8798, 0.6361, 0.0399], ["Si", 0.011, 0.2278, 0.0017], ["Si", 0.2322, 0.0288, 0.9997], ["Si", 0.0351, 0.7363, 0.9984], ["Si", 0.2307, 0.5169, 0.9949], ["Si", 0.5311, 0.2295, 0.9901], ["Si", 0.7199, 0.0068, 0.0], ["Si", 0.5145, 0.7351, 0.9998], ["Si", 0.7275, 0.5336, 0.0019], ["Nb", 0.1123, 0.1481, 0.7994], ["In", 0.5961, 0.9197, 0.7657], ["O", 0.6227, 0.6346, 0.9874], ["O", 0.9493, 0.4267, 0.8929], ["In", 0.4819, 0.8968, 0.6039], ["Nb", 0.6338, 0.603, 0.5738], ["O", 0.0742, 0.2379, 0.7506], ["O", 0.3417, 0.586, 0.7379], ["O", 0.0554, 0.5232, 0.7818], ["In", 0.1646, 0.5415, 0.5606], ["O", 0.4926, 0.2615, 0.5109], ["O", 0.9896, 0.0212, 0.7969], ["O", 0.4789, 0.2735, 0.8537], ["O", 0.2866, 0.9419, 0.6135], ["O", 0.7522, 0.9186, 0.9605], ["O", 0.01, 0.7684, 0.6307], ["In", 0.9539, 0.6525, 0.8185], ["In", 0.6986, 0.9505, 0.6739], ["O", 0.6096, 0.3317, 0.6934], ["O", 0.0343, 0.0188, 0.4659], ["O", 0.7452, 0.4872, 0.5276], ["O", 0.7094, 0.9015, 0.6129], ["O", 0.7504, 0.0177, 0.7842], ["In", 0.996, 0.9094, 0.7412], ["In", 0.1933, 0.271, 0.6996], ["O", 0.2236, 0.2118, 0.4544], ["In", 0.7232, 0.3864, 0.8267], ["Nb", 0.7462, 0.8416, 0.9089], ["O", 0.1224, 0.4526, 0.7063], ["O", 0.6048, 0.7547, 0.8896], ["O", 0.12, 0.1266, 0.9976], ["O", 0.1772, 0.5697, 0.6239], ["O", 0.8006, 0.5692, 0.8431], ["In", 0.2071, 0.7652, 0.6195], ["Nb", 0.7094, 0.0895, 0.5838], ["O", 0.4599, 0.8068, 0.9616], ["O", 0.8633, 0.2744, 0.7039], ["O", 0.5185, 0.722, 0.5869], ["O", 0.4187, 0.8632, 0.744], ["O", 0.4629, 0.0529, 0.7963], ["O", 0.197, 0.7258, 0.7929], ["In", 0.1585, 0.8607, 0.5143], ["In", 0.4695, 0.7071, 0.7078], ["Nb", 0.4451, 0.2204, 0.7994], ["In", 0.3814, 0.3874, 0.9044], ["O", 0.5606, 0.4859, 0.8016], ["O", 0.709, 0.251, 0.5663], ["O", 0.407, 0.7896, 0.8379], ["O", 0.3726, 0.8815, 0.4245], ["In", 0.8811, 0.8365, 0.5899], ["O", 0.8757, 0.8788, 0.4275], ["O", 0.6336, 0.2641, 0.78], ["In", 0.0514, 0.8499, 0.903], ["In", 0.0286, 0.2542, 0.9012], ["O", 0.3431, 0.7772, 0.6672], ["O", 0.7579, 0.0329, 0.5269], ["In", 0.8727, 0.3674, 0.5597], ["O", 0.7573, 0.7014, 0.463], ["O", 0.3895, 0.2268, 0.6165], ["O", 0.9951, 0.8198, 0.9607], ["O", 0.8245, 0.6875, 0.9172], ["In", 0.513, 0.1762, 0.6696], ["O", 0.2199, 0.7268, 0.5561], ["O", 0.6776, 0.5287, 0.6209], ["O", 0.88, 0.0112, 0.6997], ["O", 0.4979, 0.9819, 0.6589], ["O", 0.2433, 0.8497, 0.8943], ["In", 0.763, 0.155, 0.7403], ["In", 0.5949, 0.1638, 0.8929], ["O", 0.4278, 0.0432, 0.8913], ["O", 0.5424, 0.5333, 0.4526], ["O", 0.9588, 0.2606, 0.9577], ["O", 0.7081, 0.1389, 0.6423], ["In", 0.3039, 0.9016, 0.7943], ["O", 0.8815, 0.883, 0.8721], ["O", 0.8964, 0.0507, 0.5936], ["In", 0.1582, 0.2396, 0.5096], ["O", 0.6308, 0.1168, 0.9808], ["O", 0.1128, 0.1753, 0.6497], ["O", 0.7737, 0.7015, 0.5587], ["O", 0.5016, 0.268, 0.9417], ["O", 0.3889, 0.5532, 0.8712], ["O", 0.778, 0.4555, 0.7652], ["O", 0.1288, 0.625, 0.9836], ["In", 0.611, 0.1187, 0.4982], ["O", 0.4257, 0.3333, 0.7503], ["O", 0.6785, 0.9937, 0.8839], ["O", 0.2402, 0.3655, 0.5498], ["In", 0.8301, 0.0449, 0.8393], ["Nb", 0.5731, 0.4167, 0.7472], ["In", 0.9485, 0.0505, 0.5238], ["In", 0.4268, 0.3258, 0.5654], ["O", 0.0704, 0.0516, 0.9015], ["O", 0.8704, 0.5459, 0.6943], ["O", 0.2766, 0.2329, 0.8002], ["O", 0.2045, 0.7621, 0.4639], ["O", 0.6106, 0.0683, 0.7186], ["O", 0.0315, 0.2352, 0.8376], ["O", 0.9077, 0.7558, 0.767], ["Nb", 0.2494, 0.064, 0.8956], ["In", 0.8762, 0.6259, 0.5052], ["O", 0.1051, 0.7131, 0.7098], ["O", 0.6381, 0.7436, 0.7899], ["O", 0.8688, 0.3851, 0.4274], ["O", 0.974, 0.2421, 0.5248], ["O", 0.7631, 0.2171, 0.8595], ["Nb", 0.1787, 0.6131, 0.7478], ["In", 0.2506, 0.6778, 0.8566], ["O", 0.0648, 0.6861, 0.8677], ["O", 0.5437, 0.015, 0.455], ["O", 0.5469, 0.0445, 0.5682], ["O", 0.0032, 0.5566, 0.4615], ["In", 0.549, 0.648, 0.836], ["In", 0.9204, 0.1603, 0.65], ["In", 0.4392, 0.8529, 0.9017], ["O", 0.2915, 0.4562, 0.9555], ["O", 0.5956, 0.5652, 0.717], ["In", 0.7539, 0.6611, 0.743], ["O", 0.2387, 0.2392, 0.8987], ["O", 0.1823, 0.9713, 0.7448], ["O", 0.6529, 0.801, 0.71], ["O", 0.9763, 0.8573, 0.534], ["In", 0.9546, 0.4096, 0.7402], ["O", 0.895, 0.3433, 0.6231], ["O", 0.7894, 0.4768, 0.9614], ["In", 0.2281, 0.1182, 0.6021], ["In", 0.3241, 0.9566, 0.6942], ["Nb", 0.8104, 0.5133, 0.9044], ["O", 0.1659, 0.0656, 0.542], ["In", 0.761, 0.4095, 0.6628], ["O", 0.5143, 0.4888, 0.5507], ["In", 0.0263, 0.5929, 0.661], ["O", 0.6645, 0.4363, 0.8881], ["O", 0.6981, 0.2577, 0.461], ["O", 0.3777, 0.378, 0.4257], ["In", 0.6043, 0.4105, 0.4934], ["O", 0.3383, 0.1504, 0.6981], ["O", 0.2202, 0.0303, 0.8353], ["O", 0.2724, 0.0143, 0.9525], ["O", 0.9809, 0.5278, 0.5499]]}, "structure_after_r2scan": {"lattice_angstrom": [[10.88, 0.0, 0.0], [0.0, 10.88, 0.0], [0.0, 0.0, 32.88]], "sites_fractional": [["Si", 0.9756, 0.988, 0.4195], ["Si", 0.2765, 0.2708, 0.4134], ["Si", 0.9745, 0.4876, 0.4182], ["Si", 0.2599, 0.7899, 0.423], ["Si", 0.4889, 0.9746, 0.4125], ["Si", 0.7628, 0.2799, 0.416], ["Si", 0.4777, 0.484, 0.4127], ["Si", 0.7833, 0.761, 0.4202], ["Si", 0.1226, 0.3786, 0.3753], ["Si", 0.3814, 0.1249, 0.3721], ["Si", 0.1214, 0.8841, 0.3759], ["Si", 0.363, 0.6335, 0.3773], ["Si", 0.623, 0.3798, 0.3711], ["Si", 0.8692, 0.1279, 0.376], ["Si", 0.6317, 0.8611, 0.374], ["Si", 0.8786, 0.6266, 0.3718], ["Si", 0.9989, 0.2498, 0.3336], ["Si", 0.2495, 0.0016, 0.3324], ["Si", 0.0046, 0.7537, 0.3325], ["Si", 0.2474, 0.5034, 0.3333], ["Si", 0.5028, 0.25, 0.3307], ["Si", 0.7488, 0.9985, 0.3333], ["Si", 0.4974, 0.7455, 0.3331], ["Si", 0.751, 0.5033, 0.3312], ["Si", 0.125, 0.125, 0.2895], ["Si", 0.375, 0.375, 0.2895], ["Si", 0.125, 0.625, 0.2895], ["Si", 0.375, 0.875, 0.2895], ["Si", 0.625, 0.125, 0.2895], ["Si", 0.875, 0.375, 0.2895], ["Si", 0.625, 0.625, 0.2895], ["Si", 0.875, 0.875, 0.2895], ["Si", 0.0, 0.0, 0.2482], ["Si", 0.25, 0.25, 0.2482], ["Si", 0.0, 0.5, 0.2482], ["Si", 0.25, 0.75, 0.2482], ["Si", 0.5, 0.0, 0.2482], ["Si", 0.75, 0.25, 0.2482], ["Si", 0.5, 0.5, 0.2482], ["Si", 0.75, 0.75, 0.2482], ["Si", 0.125, 0.375, 0.2068], ["Si", 0.375, 0.125, 0.2068], ["Si", 0.125, 0.875, 0.2068], ["Si", 0.375, 0.625, 0.2068], ["Si", 0.625, 0.375, 0.2068], ["Si", 0.875, 0.125, 0.2068], ["Si", 0.625, 0.875, 0.2068], ["Si", 0.875, 0.625, 0.2068], ["Si", 0.0, 0.25, 0.1654], ["Si", 0.25, 0.0, 0.1654], ["Si", 0.0, 0.75, 0.1654], ["Si", 0.25, 0.5, 0.1654], ["Si", 0.5, 0.25, 0.1654], ["Si", 0.75, 0.0, 0.1654], ["Si", 0.5, 0.75, 0.1654], ["Si", 0.75, 0.5, 0.1654], ["Si", 0.125, 0.125, 0.1241], ["Si", 0.375, 0.375, 0.1241], ["Si", 0.125, 0.625, 0.1241], ["Si", 0.375, 0.875, 0.1241], ["Si", 0.625, 0.125, 0.1241], ["Si", 0.875, 0.375, 0.1241], ["Si", 0.625, 0.625, 0.1241], ["Si", 0.875, 0.875, 0.1241], ["Si", 0.0015, 0.9947, 0.0819], ["Si", 0.2519, 0.2531, 0.0806], ["Si", 0.9989, 0.5001, 0.0819], ["Si", 0.2564, 0.7464, 0.0826], ["Si", 0.4964, 0.0028, 0.0828], ["Si", 0.7501, 0.2475, 0.0812], ["Si", 0.4988, 0.4948, 0.0811], ["Si", 0.7534, 0.7509, 0.0831], ["Si", 0.1208, 0.3757, 0.0391], ["Si", 0.3824, 0.1304, 0.0376], ["Si", 0.1353, 0.8715, 0.0412], ["Si", 0.3725, 0.6176, 0.039], ["Si", 0.6246, 0.3706, 0.0377], ["Si", 0.8694, 0.1133, 0.0401], ["Si", 0.6172, 0.8701, 0.0444], ["Si", 0.8802, 0.6315, 0.04], ["Si", 0.0124, 0.2235, 0.0018], ["Si", 0.232, 0.0247, 0.0007], ["Si", 0.0343, 0.7306, 0.999], ["Si", 0.2304, 0.5128, 0.9956], ["Si", 0.5315, 0.2225, 0.9915], ["Si", 0.721, 0.0016, 0.001], ["Si", 0.5175, 0.7301, 0.001], ["Si", 0.7283, 0.5278, 0.0029], ["Nb", 0.109, 0.1262, 0.8009], ["In", 0.594, 0.9002, 0.7659], ["O", 0.6253, 0.6296, 0.9877], ["O", 0.9398, 0.4117, 0.8904], ["In", 0.4871, 0.88, 0.5997], ["Nb", 0.6418, 0.5822, 0.5743], ["O", 0.0712, 0.2167, 0.7522], ["O", 0.3383, 0.5669, 0.7366], ["O", 0.0503, 0.5059, 0.7839], ["In", 0.1645, 0.5078, 0.5646], ["O", 0.4958, 0.2464, 0.51], ["O", 0.9834, 0.0011, 0.7986], ["O", 0.4756, 0.2566, 0.8543], ["O", 0.2909, 0.9028, 0.5907], ["O", 0.7542, 0.9129, 0.9616], ["O", 0.0159, 0.7478, 0.6307], ["In", 0.9494, 0.6363, 0.8202], ["In", 0.6943, 0.9315, 0.6731], ["O", 0.6105, 0.312, 0.6955], ["O", 0.019, 0.0388, 0.4628], ["O", 0.7482, 0.4749, 0.5269], ["O", 0.7101, 0.8858, 0.612], ["O", 0.7454, 0.0013, 0.7847], ["In", 0.9915, 0.8925, 0.7427], ["In", 0.1924, 0.252, 0.7011], ["O", 0.2273, 0.2062, 0.4535], ["In", 0.7177, 0.3698, 0.828], ["Nb", 0.7475, 0.8293, 0.911], ["O", 0.1193, 0.4347, 0.7092], ["O", 0.6072, 0.7414, 0.8906], ["O", 0.1231, 0.125, 0.9946], ["O", 0.1766, 0.5429, 0.6274], ["O", 0.7911, 0.5579, 0.8431], ["In", 0.2135, 0.7373, 0.6193], ["Nb", 0.7164, 0.0743, 0.5837], ["O", 0.4674, 0.8025, 0.9621], ["O", 0.8633, 0.2535, 0.7051], ["O", 0.5287, 0.7001, 0.589], ["O", 0.416, 0.8433, 0.7453], ["O", 0.4613, 0.0339, 0.797], ["O", 0.2, 0.7049, 0.7946], ["In", 0.187, 0.8464, 0.5274], ["In", 0.4636, 0.6903, 0.7071], ["Nb", 0.4417, 0.2013, 0.8006], ["In", 0.382, 0.3759, 0.9063], ["O", 0.5585, 0.4712, 0.8021], ["O", 0.7104, 0.2358, 0.5656], ["O", 0.4095, 0.7723, 0.8392], ["O", 0.3763, 0.8832, 0.4233], ["In", 0.8866, 0.82, 0.5905], ["O", 0.8752, 0.8781, 0.4258], ["O", 0.6255, 0.2447, 0.7808], ["In", 0.0517, 0.8339, 0.9037], ["In", 0.0312, 0.2446, 0.9022], ["O", 0.3344, 0.7706, 0.6677], ["O", 0.7671, 0.0186, 0.5268], ["In", 0.8728, 0.352, 0.561], ["O", 0.7652, 0.695, 0.463], ["O", 0.3943, 0.2044, 0.6163], ["O", 0.99, 0.8108, 0.9608], ["O", 0.826, 0.6743, 0.9165], ["In", 0.5108, 0.1579, 0.6691], ["O", 0.2297, 0.6838, 0.5575], ["O", 0.6881, 0.5048, 0.6206], ["O", 0.8768, 0.9897, 0.6996], ["O", 0.4878, 0.9647, 0.6558], ["O", 0.2439, 0.8329, 0.8958], ["In", 0.7554, 0.1385, 0.7407], ["In", 0.5901, 0.147, 0.8948], ["O", 0.4257, 0.0285, 0.8909], ["O", 0.5445, 0.5271, 0.4537], ["O", 0.9581, 0.2569, 0.9577], ["O", 0.7069, 0.1227, 0.642], ["In", 0.3038, 0.8835, 0.7968], ["O", 0.8809, 0.8705, 0.8736], ["O", 0.8987, 0.0319, 0.5944], ["In", 0.1546, 0.2246, 0.5084], ["O", 0.6319, 0.1109, 0.9808], ["O", 0.12, 0.1435, 0.6517], ["O", 0.78, 0.686, 0.5588], ["O", 0.5003, 0.2583, 0.9427], ["O", 0.3884, 0.5352, 0.8708], ["O", 0.7738, 0.4323, 0.7664], ["O", 0.1288, 0.6208, 0.9834], ["In", 0.6198, 0.1072, 0.4991], ["O", 0.4209, 0.3179, 0.7521], ["O", 0.6763, 0.9776, 0.8846], ["O", 0.2454, 0.3408, 0.5497], ["In", 0.8245, 0.0296, 0.8401], ["Nb", 0.568, 0.4005, 0.7482], ["In", 0.9577, 0.0318, 0.5236], ["In", 0.4318, 0.3048, 0.5654], ["O", 0.0722, 0.0366, 0.9035], ["O", 0.8672, 0.5279, 0.696], ["O", 0.2729, 0.2113, 0.8007], ["O", 0.2106, 0.7775, 0.4686], ["O", 0.6069, 0.0464, 0.7178], ["O", 0.0276, 0.2131, 0.8393], ["O", 0.9037, 0.7373, 0.7678], ["Nb", 0.2479, 0.0519, 0.898], ["In", 0.8826, 0.6143, 0.5061], ["O", 0.1037, 0.6956, 0.7126], ["O", 0.6358, 0.725, 0.7895], ["O", 0.8697, 0.3813, 0.4253], ["O", 0.9744, 0.2273, 0.5266], ["O", 0.7535, 0.2012, 0.8599], ["Nb", 0.1767, 0.5934, 0.7497], ["In", 0.2519, 0.6619, 0.8584], ["O", 0.065, 0.6711, 0.868], ["O", 0.5593, 0.0093, 0.4528], ["O", 0.556, 0.0285, 0.5651], ["O", 0.0074, 0.5501, 0.4608], ["In", 0.5559, 0.6312, 0.8381], ["In", 0.9265, 0.1372, 0.6517], ["In", 0.4405, 0.8395, 0.9023], ["O", 0.2897, 0.4511, 0.9557], ["O", 0.5907, 0.5472, 0.7171], ["In", 0.7509, 0.642, 0.7428], ["O", 0.2372, 0.2275, 0.8996], ["O", 0.1785, 0.9568, 0.7488], ["O", 0.6486, 0.7818, 0.7094], ["O", 0.9928, 0.8414, 0.5363], ["In", 0.9525, 0.3888, 0.7425], ["O", 0.8984, 0.3199, 0.6241], ["O", 0.7876, 0.4679, 0.962], ["In", 0.2348, 0.0896, 0.6018], ["In", 0.3212, 0.9443, 0.6987], ["Nb", 0.8047, 0.4999, 0.9053], ["O", 0.1654, 0.052, 0.5401], ["In", 0.7639, 0.3859, 0.664], ["O", 0.5199, 0.4699, 0.5515], ["In", 0.026, 0.5761, 0.6639], ["O", 0.6559, 0.4289, 0.8884], ["O", 0.7007, 0.2509, 0.4603], ["O", 0.3781, 0.3761, 0.4244], ["In", 0.6035, 0.3994, 0.4938], ["O", 0.3415, 0.1355, 0.7011], ["O", 0.2162, 0.0111, 0.8368], ["O", 0.2775, 0.0029, 0.9539], ["O", 0.9834, 0.5076, 0.5499]]}, "definitions": "The barrier for holes is the channel's valence edge less the insulator's, and that for electrons is the insulator's conduction edge less the channel's. By our own rule, the glass's valence edge passes over one filled level for every 20 anions, which in oxides usually puts it 0.2 to 0.7 eV under the highest, and with nitrogen can put it further. Its conduction edge passes over up to as many empty levels that are spread over fewer than ten atoms.", "notes_on_the_results": {"why_null": "Most of this design's stacks have no gap, so charge can cross their interfaces and pin the line-up. The mean barriers are left null, as are those of each stack with no gap."}, "run_times": ["r²SCAN and HSE06 on the channel's crystal in our DFT code (8 atoms): 26 s on 16 vCPUs (Intel Xeon).", "melt, quench and vibrations of the glass with PET-MAD, 6 runs (108 atoms): 2,076 to 2,560 s each on 4 vCPUs (AMD EPYC).", "r²SCAN relaxation of the glass in our DFT code, 6 runs (108 atoms): 312 to 765 s each on 16 vCPUs (AMD EPYC, Intel Xeon).", "levels of the glass in our DFT code, once with HSE06 and twice with dielectric-dependent PBE0, 6 runs (108 atoms): 258 to 495 s each on 16 vCPUs (AMD EPYC).", "melt and quench of the insulator on the channel with PET-MAD, 10 runs (228 atoms): 718 to 1,462 s each on 16 vCPUs (AMD EPYC, Intel Xeon).", "r²SCAN relaxation of the stack in our DFT code, 10 runs (228 atoms): 144 to 581 s each on 16 vCPUs (AMD EPYC, Intel Xeon)."]}